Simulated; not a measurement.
{"material": "amorphous Ge₁₇Se₇₄Te₉", "nominal_atomic_percent": {"Ge": 17.0, "Se": 74.0, "Te": 9.0}, "how_its_cells_were_made": "A learned potential (a NEP) cooled 6 melts of about 100 atoms (starting temperature 1200 K) at 0.7 K/ps, under 0.3 GPa, and another, PET-MAD, annealed them. VASP, in r²SCAN+rVV10 without spin, then relaxed each glass's atoms and volume at 0 K. The melts were cooled under a load, which was chosen to bring six trial glasses near their measured densities. So fast a quench leaves more disorder than a real glass has, and the composition may really crystallise or unmix.", "cell": "Number 2 of 6. One cell's values scatter about the glass's.", "atoms_in_the_cell": {"Ge": 17, "Se": 74, "Te": 9}, "structure": {"method": "A learned potential's quench, last relaxed in r²SCAN+rVV10 by our DFT code.", "cubic_cell_side_angstrom": 14.711, "positions_angstrom": {"Ge": [[8.89, 1.64, 8.9], [8.51, 9.44, 12.95], [6.31, 12.43, 6.56], [4.14, 6.56, 9.53], [11.62, 3.6, 7.34], [9.44, 12.6, 14.42], [9.71, 8.19, 1.13], [1.4, 12.8, 8.48], [7.84, 0.56, 14.28], [5.24, 6.01, 6.22], [8.58, 2.02, 3.0], [13.13, 10.72, 8.42], [5.07, 8.49, 12.41], [14.42, 4.33, 5.26], [0.28, 2.88, 12.03], [6.45, 14.48, 9.58], [1.95, 0.91, 10.33]], "Se": [[10.37, 3.54, 3.29], [5.35, 14.66, 11.69], [10.88, 8.49, 9.67], [7.7, 9.31, 0.45], [4.52, 5.99, 0.98], [13.75, 12.96, 8.76], [3.79, 12.13, 1.61], [12.69, 3.25, 0.55], [10.16, 0.14, 14.06], [10.0, 1.94, 6.83], [14.02, 13.53, 4.96], [13.73, 7.42, 0.25], [0.33, 8.89, 13.6], [2.12, 10.62, 7.76], [3.19, 11.33, 14.16], [3.17, 1.31, 8.31], [9.14, 14.48, 3.52], [2.9, 4.56, 9.25], [5.37, 10.45, 5.67], [12.77, 8.34, 11.08], [1.91, 0.62, 0.99], [10.48, 11.71, 1.68], [5.25, 12.68, 8.66], [0.44, 7.05, 2.1], [8.74, 10.35, 5.13], [9.93, 11.31, 12.5], [11.52, 9.75, 0.89], [0.86, 5.51, 8.56], [14.39, 1.53, 10.15], [9.74, 7.55, 3.38], [9.78, 6.27, 14.49], [1.34, 4.43, 0.3], [1.05, 6.03, 6.3], [11.51, 5.8, 6.43], [10.97, 10.82, 9.37], [3.23, 8.3, 10.88], [5.06, 3.22, 3.87], [6.7, 9.93, 11.47], [6.93, 13.65, 3.36], [5.74, 14.33, 5.26], [6.3, 5.91, 10.39], [13.09, 9.91, 6.19], [1.34, 14.15, 13.74], [10.18, 2.64, 10.63], [3.11, 11.11, 5.65], [7.2, 2.77, 4.84], [13.65, 2.61, 6.68], [7.1, 13.05, 14.67], [4.06, 9.12, 14.46], [9.59, 8.68, 6.57], [7.22, 2.31, 1.07], [3.54, 3.84, 0.86], [1.06, 12.59, 3.47], [4.06, 3.94, 5.84], [12.62, 5.62, 4.37], [7.25, 5.53, 7.42], [8.8, 14.1, 9.68], [13.82, 10.87, 13.04], [9.86, 7.47, 12.45], [2.61, 2.25, 12.17], [2.27, 13.28, 10.65], [4.08, 7.67, 7.45], [14.69, 8.66, 3.78], [5.91, 7.2, 4.27], [6.67, 1.68, 12.51], [14.6, 5.23, 11.76], [8.66, 12.18, 6.63], [13.25, 1.96, 13.39], [14.4, 8.96, 9.45], [11.25, 4.44, 9.55], [6.53, 1.92, 8.56], [0.81, 3.12, 3.5], [5.87, 6.27, 12.71], [1.76, 14.66, 7.01]], "Te": [[4.33, 14.58, 1.26], [3.66, 7.22, 3.03], [1.98, 5.95, 13.0], [8.43, 5.34, 3.66], [12.13, 11.9, 4.95], [0.02, 10.77, 2.2], [13.51, 1.88, 2.55], [13.94, 12.91, 14.56], [7.84, 7.9, 8.2]]}}, "density": {"method": "The volume that VASP's r²SCAN+rVV10 gave after the learned potential's quench.", "known_error": "It was about 4% under the measured density in 32 chalcogenide glasses and films.", "g_per_cm3": 4.29}, "thermal_conductivity": {"method": "Calculated by the harmonic theory of Allen and Feldman, in r²SCAN+rVV10 without spin, by our plane-wave PAW DFT code. That relaxed the cell's atoms again at its volume, to 0.003 eV/Å, and found its force constants by perturbation theory, at 300 eV and Γ. They were interpolated to 4×4×4 wavevectors, with the long-ranged forces of the Born charges. A mode's diffusivity sums its couplings to the others by the heat flux, and we gave that sum's delta function a Gaussian's standard deviation of 0.36 meV, which is four spacings of the lower half of the modes. The modes have Bose–Einstein statistics, and the structure is frozen at every temperature. Anharmonicity, the long free paths of sound waves, any electrons' heat and a film's interfaces are left out.", "known_error": "It usually reads low, and it failed its check on changes. For about 35 chalcogenide glasses and films at room temperature, it gave a median of about 0.75 of the measured value, and 0.6 to 1.15 for eight in ten. Most bulk selenides read about 0.7, as did Ge₂Sb₂Te₅, the best-measured film, while one laboratory's films and two Te-rich glasses mostly read high. It followed the changes among bulk Ge–Ga–Se glasses, but among like tellurides it did worse than assuming none. Other temperatures are unchecked, and many such glasses soften or crystallise below 600 K.", "at_300_k_w_per_m_k": 0.118, "along_x_y_and_z_at_300_k_w_per_m_k": [0.105, 0.104, 0.144], "by_temperature_w_per_m_k": {"100 K": 0.108, "150 K": 0.114, "200 K": 0.116, "250 K": 0.117, "300 K": 0.118, "400 K": 0.119, "500 K": 0.119, "600 K": 0.119}}, "dielectric_response": {"method": "Perturbation theory in r²SCAN+rVV10 by our DFT code, on one shifted k-point, with the ions' part from the harmonic modes at Γ. One soft mode can dominate that part in a cell.", "known_error": "These weren't checked against measurements, and defect levels in a quenched cell's gap can inflate them. In 99 chalcogenide cells the electronic constant was a median 6% above that of a method in VASP, and the static one 9%.", "electronic_dielectric_constant": 7.08, "static_dielectric_constant": 9.05, "mean_born_charges_e": {"Ge": 2.37, "Se": -0.63, "Te": 0.74}}, "run_times": ["r²SCAN+rVV10 relaxation, perturbation theory with a field and Allen–Feldman sums in our DFT code (100 atoms): 1,470 s on 16 vCPUs (AMD EPYC)."]}